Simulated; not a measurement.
{"fragment": "C2H5", "formula": "C2H5", "covered_by": "PF3*, 4 in the cell, or 3.6 a nm²", "face": "Mo(110)", "about": "Part of a network of reactions for the thermal atomic layer deposition of Mo on itself. The slab was cut from the crystal at rev-vdW-DF2's lattice (a = 3.149 Å), and is 6.7 Å thick, with its lowest 50% of atoms held. In rev-vdW-DF2's tests of this slab with Cl, CO and an adatom, a finer k-mesh than the energies' moved an energy of adsorption by up to 0.03 eV (1.5%), a wider cell (where the site was the same) by 0.02 eV (0.8%), and more held layers by 0.02 eV (0.9%), where the percentages are of those energies' mean size. ", "method": "Plane-wave PAW DFT in our DFT code. rev-vdW-DF2 made the structures and vibrations, from starts that learned potentials proposed, and r²SCAN+rVV10, optB88-vdW and RPBE are single points on those structures. optB88-vdW is close kin to rev-vdW-DF2, so their agreement shows little. RPBE has no dispersion, so it binds large fragments too weakly, to the slab and to each other. A star marks what is adsorbed. Energies are electronic, with no zero-point energy unless they say so. PET-MAD ran with D3 dispersion. The slab is Mo64, with its lowest 32 atoms held, in a cell of 1.12 nm² by 22.5 Å, with a dipole correction. Its k-mesh is 2×2 shifted for structures and 3×3 for energies, which are extrapolated from a Gaussian smearing of 0.2 eV. Each energy had a search for lower electronic states. rev-vdW-DF2's also tested for a magnet, and the other methods have spin only where it found one. In a bond or a structure the slab's atoms are marked (s) and the layer's (l), and z is from the slab's highest atom under the layer alone. Atoms count as bonded within 1.22 times the sum of their covalent radii plus 0.1 Å, and hollows of different stacking aren't told apart. Wavenumbers are with the slab held still, so by the reduced mass the stretch of a bond to one of its atoms is too low, by up to about half where that atom is much the lighter. The layer is held still too, so the stretch of a heavy atom's bond to one of its light atoms can be several times too low. The layer's copies are spectators, and whatever the equation names is added to them. Every structure has that same count, which stay whole on the slab but are arranged anew, and its energy is taken against the layer alone, as its own search arranged it, which needn't be the lowest way. What is added can squeeze the spectators into the rest of a small cell, which can cost more than on a wide face at this coverage. Only a metal atom that is added, bare or in a complex, may bond to spectators, and not if one of its ligands is their like. Any other bond to one counts as another species, and so as another step. Whether such a layer would form, or last at a process's temperature, isn't tested here.", "the_layer_alone_in_rev-vdW-DF2": {"copies_by_their_bonds": {"P to 2 Mo": 4}}, "known_errors": ["Against 9 binding energies of H, O and small molecules on Ru, Rh and Ir, derived from measurements, the mean absolute error was 0.33 eV (29% of the mean size) in rev-vdW-DF2, 0.49 (43%) in r²SCAN+rVV10, 0.33 (29%) in optB88-vdW and 0.29 (25%) in RPBE. In rev-vdW-DF2, all of them were too strong. RPBE's error is mostly that of NH₃ and two alkanes, which it binds too weakly or not at all. In rev-vdW-DF2, 7 differences between them of over 0.2 eV (0.61 on average) were 25% off, and 100% had the right sign. So rev-vdW-DF2 missed our pass mark (0.2 eV and 25%, with differences under 50% off and 85% right in sign). Trends between faces are barely tested. No measured case had a halogen, a precursor or a large ligand, or was on Mo or a compound.", "That check is of clean faces. Among spectators only two values were checked, water's binding among O on Ru and CO's barrier to burning among O on Rh (with 0.44 of a layer, against the measured 0.5), and the mean absolute error was 0.18 eV (20% of the mean size) in rev-vdW-DF2, 0.33 (37%) in r²SCAN+rVV10, 0.18 (21%) in optB88-vdW and 0.27 (30%) in RPBE. These are too few for a pass.", "A lower arrangement may exist. A fragment that is no step's reactant has seldom had such a start.", "Of 161 random states and tops on covered faces, a search twice as long from another seed found one lower by over 0.1 eV for 29 (18%), by 1.12 eV at most, and only a higher one for 25. It found one for 1 of the 2 that had none.", "In 14 random cases with no spin in the narrower cells, VASP's r²SCAN+rVV10 gave the saddles' heights over their two ends within 0.008 eV of this program's on average (1.0% of their mean size), and 0.04 eV at worst."], "search": "The learned potential PET-MAD relaxed 72 starts, and then 48 changes to the lowest. Some were set aside, as it broke up (2 starts). Another learned potential relaxed the lowest again. DFT relaxed 5 of the proposed structures.", "reaction": "2 CH4(g) → C2H5* + 1.5 H2(g)", "its_energy_eV": {"covered": {"rev-vdW-DF2": 0.2, "r²SCAN+rVV10": 0.24, "optB88-vdW": 0.25, "RPBE": 1.2, "range": "1.00 eV, 212% of their mean size (0.05 eV without RPBE)", "signs": "agree"}, "clean": {"rev-vdW-DF2": 0.4, "r²SCAN+rVV10": 0.38, "optB88-vdW": 0.49, "RPBE": 1.32}}, "rise_from_the_clean_face_eV": {"rev-vdW-DF2": -0.2, "r²SCAN+rVV10": -0.13, "optB88-vdW": -0.24, "RPBE": -0.12, "range": "0.12 eV, 70% of their mean size (0.11 eV without RPBE)", "signs": "agree"}, "in_rev-vdW-DF2": {"bonded": "C to 3 Mo; H to 1 Mo (×2); C to 1 Mo", "bonded_on_the_clean_face": "C to 3 Mo; H to 1 Mo (×3); C to 1 Mo", "bonds_to_the_slab_Å": {"C1–Mo(s)": [2.25, 2.46, 2.48], "H2–Mo(s)": [2.17], "C4–Mo(s)": [2.51], "H7–Mo(s)": [2.03]}, "own_bonds_Å": {"C1–H2": 1.13, "C1–H3": 1.13, "C1–C4": 1.52, "C4–H5": 1.1, "C4–H6": 1.1, "C4–H7": 1.17}, "bader_charge_e": -0.39, "bader_charges_e": {"C1": -0.44, "H2": -0.01, "H3": 0.0, "C4": -0.04, "H5": 0.07, "H6": 0.07, "H7": -0.06}, "work_function_eV": {"the_layer_alone": 5.43, "with_it": 5.26}, "wavenumbers_cm-1": "149 173 264 286 289 421 614 921 946 1021 1121 1153 1283 1301 1390 1529 2242 2602 2644 2983 3052", "to_the_nearest_spectators_Å": ["H3–F(l) 2.55", "H5–F(l) 2.62", "H6–F(l) 2.65"], "structure_Å": "C1 0.00 0.00 1.75; H2 0.01 -1.10 2.03; H3 1.03 0.36 2.06; C4 -1.06 0.73 2.55; H5 -0.65 1.53 3.18; H6 -1.70 0.05 3.13; H7 -1.85 1.32 1.91; Mo(s) 1.51 0.86 -0.02; Mo(s) -0.26 -1.66 -0.04; Mo(s) -1.19 0.88 0.05; F(l) 3.13 1.03 3.32; F(l) 0.43 3.84 2.60; F(l) -2.05 -2.57 3.04"}, "run_times": ["a search for a fragment's layers with the learned potential PET-MAD (100 atoms): 1,724 s on 16 vCPUs (AMD EPYC).", "anneals by molecular dynamics, and relaxations with a learned potential, and not DFT (80 atoms): 136 s on one shared H100.", "relaxations with a learned potential, and not DFT, 2 runs (80 to 87 atoms): 2 s each on one shared H100.", "rev-vdW-DF2 relaxation of a slab in our DFT code, 9 runs (80 to 87 atoms): 110 to 448 s each on 16 vCPUs (AMD EPYC, Intel Xeon).", "rev-vdW-DF2 single point on a slab in our DFT code, with a search for lower electronic states, 3 runs (80 to 87 atoms): 33 to 576 s each on 16 vCPUs (AMD EPYC).", "a search for a fragment's poses with the learned potential PET-MAD (71 atoms): 98 s on 16 vCPUs (AMD EPYC).", "a search for a fragment's poses among spectators with the learned potential PET-MAD (87 atoms): 628 s on 16 vCPUs (Intel Xeon).", "r²SCAN+rVV10 single point on a slab in our DFT code, with a search for lower electronic states, 2 runs (80 to 87 atoms): 118 to 492 s each on 16 vCPUs (AMD EPYC, Intel Xeon).", "optB88-vdW single point on a slab in our DFT code, with a search for lower electronic states, 2 runs (80 to 87 atoms): 39 to 90 s each on 16 vCPUs (AMD EPYC).", "RPBE single point on a slab in our DFT code, with a search for lower electronic states, 2 runs (80 to 87 atoms): 34 to 35 s each on 16 vCPUs (AMD EPYC).", "rev-vdW-DF2 force constants of an adsorbate by finite differences in our DFT code, 2 runs (87 atoms): 463 to 1,085 s each on 16 vCPUs (AMD EPYC, Intel Xeon)."]}